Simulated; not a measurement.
{"formula": "BaLa5In4", "space_group": "P4/mmm", "property": "electric field gradients and quadrupole couplings", "method": {"name": "r²SCAN", "program": "dft", "known_error": "In our tests on 74 crystals, 83 quadrupole couplings of various elements lay typically 10% from the measured ones, and within 25% four times in five, though small ones can be far off."}, "notes": ["Spin–orbit coupling is left out, which can move the gradients at and beside In. In our tests it moved some heavy elements' by next to nothing, and Bi's in Bi₂Se₃ by over half."], "caution": "Some of these results are doubtful; see the notes after them.", "values": {"sites": null}, "structure": {"cell": {"a": 3.956, "c": 22.305}, "sites": [["Ba", "1a", 0, 0, 0], ["La", "1d", 0.5, 0.5, 0.5], ["La", "2h", 0.5, 0.5, 0.1489], ["La", "2h", 0.5, 0.5, 0.3233], ["In", "2g", 0, 0, 0.2317], ["In", "2g", 0, 0, 0.4116]], "relaxed_in": "r²SCAN", "starting_structure": "a calculated one from the Alexandria database"}, "ground_state": {"method": "r²SCAN", "program": "dft", "energy_above_hull_meV_per_atom": 90, "magnetic_order": "none"}, "notes_on_the_results": {"notes": ["The gradients are for atoms at rest. Vzz is the tensor's principal value of largest size, in 10²¹ V/m², and η its asymmetry. C_Q is the size of eQVzz/h, for ¹¹⁵In, which has spin 9/2 and Q = +772 mb (Stone, IAEA, INDC(NDS)-0833, 2021). A site's number counts its element's sites in the structure's order. None is given as a value, since a gradient at In didn't settle.", "At In1, Vzz = −4.75 along c and η = 0, so ¹¹⁵In has C_Q = 88.8 MHz and its highest NQR line at 14.8 MHz.", "The gradient at In2 didn't settle, since its Vzz of about −0.14 changes by 0.05 on a coarser mesh of k-points.", "By Löwdin's projections, In1's p orbital along the axis of Vzz holds 0.81 electrons, and the two across it 0.69 each on average. These counts move charge from anions to cations, so they compare only between sites with like neighbours, and to about 0.03 electron. In our tests an imbalance of under 0.2 electron followed the gradient poorly.", "Vzz at other sites: Ba −5.19, La1 −0.59, La2 −1.16, La3 −1.11.", "At another element's site that isn't called unsure, a coarser mesh of k-points may change the gradient by up to a quarter, or by 0.04 × 10²¹ V/m² where it is small."]}, "run_times": {"this_property": ["r²SCAN single point with electric field gradients, 2 runs (10 atoms): 20 s (512 k-points) and 32 s (1,156 k-points) on 16 vCPUs (Intel Xeon).", "r²SCAN single point (10 atoms, 324 k-points): 51 s on 4 vCPUs (Intel Xeon).", "Together these used 17 vCPU-minutes."]}}